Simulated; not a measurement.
{"formula": "Ag2Bi2SeS3", "space_group": "Imm2", "property": "relaxed structure and formation energy", "method": {"name": "r²SCAN", "program": "dft", "known_error": "On compounds other than oxides and halides in our tests, it missed measured formation enthalpies by 0.06 eV per atom and volumes by 1.6% on average. Its competing phases and elements may have used any of our builds. Put on one zero, their energies agreed within 0.13 meV per atom in nine of ten, but about one magnetic run in fifty ended in another state."}, "notes": ["A learned potential took the relaxation's first steps, and DFT finished it. No distortion of lower symmetry was looked for, except any that an order of spins or orbitals brings, so the crystal may be unstable against one.", "The hull is built from a list of measured and predicted phases of these elements, in the same method. Most of those were relaxed by a learned potential and then loosely by DFT, which in a few left the potential's cell as it was.", "In our tests the cohesive energies of 22 transition metals missed by 0.4 eV per atom on average, and a compound carries its elements' errors in proportion.", "Without spin–orbit coupling, which lowers free atoms of Tl, Pb, Bi and Po, the cohesive energy is too high.", "A label such as Ag1 counts that element's sites, in the structure's order.", "The formation energy is relative to fcc Ag, rhombohedral Bi, trigonal Se and orthorhombic S₈.", "Our list of phases has no other structure of this formula, so none was compared.", "The relaxed crystal is itself among the listed phases, one from the Materials Project.", "r²SCAN puts Cu's and Ag's filled d levels too high, so such a compound's gap is typically 0.6 to 1.1 eV too narrow, and can close.", "With spin–orbit coupling a gap in r²SCAN is usually too narrow, so it needn't be nearer the real one than the gap without."], "caution": "Some of these results are doubtful; see the notes after them.", "structure": {"cell": {"a": 5.582, "b": 5.706, "c": 11.679}, "sites": [["Ag", "2a", 0, 0, 0], ["Ag", "2b", 0, 0.5, 0.2339], ["Bi", "2a", 0, 0, 0.4938], ["Bi", "2b", 0, 0.5, 0.7462], ["Se", "2a", 0, 0, 0.7532], ["S", "2a", 0, 0, 0.2587], ["S", "2b", 0, 0.5, 0.5105], ["S", "2b", 0, 0.5, 0.9956]], "relaxed_in": "r²SCAN", "before_relaxation": {"source": "a calculated one from the Materials Project", "space_group": "Imm2", "cell": {"a": 5.649, "b": 5.781, "c": 11.571}, "sites": [["Ag", "2a", 0, 0, 0], ["Ag", "2b", 0, 0.5, 0.2455], ["Bi", "2a", 0, 0, 0.4898], ["Bi", "2b", 0, 0.5, 0.7438], ["Se", "2a", 0, 0, 0.7476], ["S", "2a", 0, 0, 0.2483], ["S", "2b", 0, 0.5, 0.5001], ["S", "2b", 0, 0.5, 0.9902]]}}, "values": {"formation_energy_eV_per_atom": -0.272, "energy_above_hull_meV_per_atom": 49, "cohesive_energy_eV_per_atom": 2.98, "band_gap_eV": 0.32, "gap_is_direct": false, "least_direct_gap_eV": 0.37, "density_g_per_cm3": 7.22, "volume_Å3_per_atom": 23.25, "magnetic_order": "none", "formation_energy_with_spin_orbit_eV_per_atom": -0.2, "band_gap_with_spin_orbit_eV": 0.0, "states_at_fermi_level_with_spin_orbit_per_eV_per_atom": null, "dimensions_of_bonding": 3, "is_polar": true, "nearest_neighbours_Å": {"Bi–S": 2.75, "Ag–S": 2.78, "Ag–Se": 2.8}, "neighbours": {"Ag1": "5 S (2 at 2.79, 2 at 2.85 and 1 at 3.02 Å) and 1 Se at 2.88 Å [AgS₅Se octahedron]", "Ag2": "4 S (1 at 2.78, 2 at 2.87 and 1 at 3.23 Å) and 2 Se at 2.80 Å [AgS₄Se₂ octahedron, uneven bonds, angles 84 to 96°]", "Bi1": "5 S (1 at 2.75, 2 at 2.79 and 2 at 2.86 Å) and 1 Se at 3.03 Å [BiS₅Se octahedron, angles 86 to 94°]", "Bi2": "4 S (1 at 2.75, 2 at 2.79 and 1 at 2.91 Å) and 2 Se at 2.85 Å [BiS₄Se₂ octahedron, angles 87 to 93°]", "Se": "3 Ag (2 at 2.80 and 1 at 2.88 Å) and 3 Bi (2 at 2.85 and 1 at 3.03 Å)", "S1": "3 Bi (1 at 2.75 and 2 at 2.79 Å) and 3 Ag (2 at 2.87 and 1 at 3.02 Å)", "S2": "3 Bi (1 at 2.75 and 2 at 2.86 Å) and 3 Ag (2 at 2.79 and 1 at 3.23 Å)", "S3": "3 Ag (1 at 2.78 and 2 at 2.85 Å) and 3 Bi (2 at 2.79 and 1 at 2.91 Å)"}, "shortest_distances_of_other_pairs_Å": {"Ag–Ag": 3.95, "Ag–Bi": 3.96}, "lowest_mixture_of_other_formulas": [{"formula": "AgBiS2", "space_group": "P3_121", "share_of_atoms": 0.75, "formation_energy_eV_per_atom": -0.32, "structure_is_from": "our own calculations"}, {"formula": "AgBiSe2", "space_group": "R-3m", "share_of_atoms": 0.25, "formation_energy_eV_per_atom": -0.322, "structure_is_from": "the Materials Project"}], "energy_above_that_mixture_meV_per_atom": 49}, "notes_on_the_results": {"notes": ["The values with spin–orbit coupling rest on a further run, with no atom moved. All the others leave it out. In our tests on four compounds of Pb, formation energies lay 0.12 eV per atom below measured enthalpies on average without the coupling, and 0.03 below with it. Its states at the Fermi level have no value with spin–orbit coupling, since the mesh of k-points doesn't resolve so few.", "With a gap as narrow as this crystal's, r²SCAN can put the wrong valley lowest, as it does in Ge.", "Through its 1 Se and 5 S, Ag1 shares edges with 4 Ag and 8 Bi, and corners with 4 Ag (Ag–S–Ag 175 to 178°) and 2 Bi. Through its 2 Se and 4 S, Ag2 shares edges with 4 Ag and 8 Bi, and corners with 4 Ag (Ag–Se/S–Ag 168 to 171°) and 2 Bi. Through its 1 Se and 5 S, Bi1 shares edges with 8 Ag and 4 Bi, and corners with 2 Ag and 4 Bi (Bi–S–Bi 172 to 179°). Through its 2 Se and 4 S, Bi2 shares edges with 8 Ag and 4 Bi, and corners with 2 Ag and 4 Bi (Bi–S/Se–Bi 174 to 177°).", "No moments survive from a start with parallel spins.", "The band gap is indirect, from a point near k = (0.43, 0.5, 0.01) to a point near k = (0.37, 0.54, 0.02). At their nearest, the two edges' k-points lie 0.08 Å⁻¹ apart. The least direct gap lies at a point near k = (0.41, 0.54, 0.01). Here k is in the reciprocal axes of the conventional cell.", "With spin–orbit coupling it has no gap, as the valence and conduction bands overlap by at least 0.05 eV."]}, "run_times": {"relaxation_and_ground_state": ["r²SCAN single point, 4 runs (8 atoms): from 9 s (75 k-points) to 18 s (256 k-points) on 4 vCPUs (AMD EPYC), summing to 53 s.", "r²SCAN relaxation (8 atoms, 96 k-points, 9 steps): 21 s on 4 vCPUs (AMD EPYC).", "r²SCAN relaxation (8 atoms, 200 k-points, 6 steps): 13 s on 16 vCPUs (AMD EPYC).", "r²SCAN single point with band energies, 5 runs (8 atoms, 128 k-points): from 14 s (bands at 21 k-points) to 30 s (bands at 117 k-points) on 4 vCPUs (AMD EPYC), summing to 1.9 min.", "r²SCAN+SOC single point with band energies (8 atoms, 75 k-points, bands at 13 k-points): 8 s on 16 vCPUs (AMD EPYC).", "r²SCAN+SOC single point with density of states (8 atoms, 135 k-points, 1,080-point k-mesh for the density of states): 1.7 min on 16 vCPUs (AMD EPYC).", "Together these used 45 vCPU-minutes."]}}